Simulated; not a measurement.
{"formula": "KCu5V3O13", "space_group": "P-1", "property": "magnetic ground state among collinear orders", "method": {"name": "r²SCAN+U (U = 3 eV on Cu and 1 eV on V)", "program": "dft", "known_error": "It can choose the wrong order, or give one to a crystal that really has none, and on three antiferromagnets of divalent Cu in our tests, r²SCAN with a U made the strongest coupling 1.3 to 1.9 times the measured one. Its competing phases and elements may have used any of our builds. Put on one zero, their energies agreed within 0.13 meV per atom in nine of ten, but about one magnetic run in fifty ended in another state."}, "notes": ["The moments are spins alone, and a site's is that within a sphere whose radius is about 0.4 of its atom's shortest bond.", "A label such as Cu1 counts that element's sites, in the structure's order.", "In our tests on ten oxides and oxychlorides of divalent Cu, the gap in r²SCAN with a U missed measured ones by 0.4 eV on average, and was from 1.0 too narrow to 0.4 too wide."], "caution": "Some of these results are doubtful; see the notes after them.", "values": {"magnetic_order": "antiferromagnetic", "kind_of_order_is_decided_in_this_method": true, "net_moment_μB_per_formula_unit": 0.0, "site_moments_μB": {"Cu1": [0.7, -0.7], "Cu2": [0.7, -0.7], "Cu3": [0.72, -0.72], "Cu4": [0.68, -0.68], "Cu5": [0.7, -0.7], "O1": [0.06, -0.06], "O2": [0.04, -0.04], "O3": [0.07, -0.07], "O4": [0.19, -0.19], "O5": [0.03, -0.03], "O6": [0.05, -0.05], "O7": [0.03, -0.03], "O10": [0.06, -0.06], "O12": [0.05, -0.05], "O13": [0.05, -0.05]}, "list_of_orders": [{"order": "the ground state's order (spins opposed in all of the Cu2–Cu4 pairs at 2.89 Å, all of the Cu3–Cu5 pairs at 2.98 Å, all of the Cu1–Cu4 pairs at 3.52 Å, all of the Cu2–Cu2 pairs at 3.90 Å and none of the Cu1–Cu3 pairs at 4.82 Å)", "energy_meV_per_magnetic_atom": -7.8}, {"order": "spins opposed in all of the Cu2–Cu4 pairs at 2.89 Å, all of the Cu3–Cu5 pairs at 2.98 Å, all of the Cu1–Cu4 pairs at 3.52 Å, none of the Cu2–Cu2 pairs at 3.90 Å and none of the Cu1–Cu3 pairs at 4.82 Å", "energy_meV_per_magnetic_atom": -7.8}, {"order": "spins opposed in all of the Cu2–Cu4 pairs at 2.89 Å, all of the Cu3–Cu5 pairs at 2.98 Å, all of the Cu1–Cu4 pairs at 3.52 Å, none of the Cu2–Cu2 pairs at 3.90 Å and all of the Cu1–Cu3 pairs at 4.82 Å", "energy_meV_per_magnetic_atom": -7.8}, {"order": "parallel spins", "energy_meV_per_magnetic_atom": 0}]}, "structure": {"cell": {"a": 6.068, "b": 8.233, "c": 10.714, "alpha": 97.92, "beta": 92.24, "gamma": 90.38}, "sites": [["K", "2i", 0.2467, 0.0188, 0.4013], ["Cu", "2i", 0.0004, 0.6033, 0.7711], ["Cu", "2i", 0.2335, 0.1108, 0.1074], ["Cu", "2i", 0.257, 0.3077, 0.6439], ["Cu", "2i", 0.2687, 0.3562, 0.9387], ["Cu", "2i", 0.4928, 0.3942, 0.2333], ["V", "2i", 0.2425, 0.6256, 0.4942], ["V", "2i", 0.2562, 0.683, 0.1198], ["V", "2i", 0.256, 0.9732, 0.7866], ["O", "2i", 0.0082, 0.7307, 0.4689], ["O", "2i", 0.0187, 0.6272, 0.1879], ["O", "2i", 0.0248, 0.8469, 0.777], ["O", "2i", 0.2405, 0.3441, 0.1177], ["O", "2i", 0.2416, 0.884, 0.1188], ["O", "2i", 0.2467, 0.5499, 0.6549], ["O", "2i", 0.2507, 0.0772, 0.662], ["O", "2i", 0.2559, 0.464, 0.3821], ["O", "2i", 0.2673, 0.1153, 0.9221], ["O", "2i", 0.2673, 0.593, 0.9659], ["O", "2i", 0.4574, 0.7477, 0.4803], ["O", "2i", 0.4805, 0.8472, 0.7767], ["O", "2i", 0.4927, 0.3648, 0.7986]], "relaxed_in": "r²SCAN+U (U = 3 eV on Cu and 1 eV on V)", "starting_structure": "a measured one from the Crystallography Open Database"}, "ground_state": {"method": "r²SCAN+U", "program": "dft", "energy_above_hull_meV_per_atom": 3}, "notes_on_the_results": {"notes": ["By their coarse meshes of k-points, the list's energies can be several meV off.", "Spins are opposed in all of the Cu2–Cu4 pairs at 2.90 Å and in none of the Cu1–Cu2 pairs at 2.93 Å.", "This is the lowest state found from 55 collinear starts. The list's distances and energies, per Cu, are from rougher runs with fewer k-points, on the structure relaxed from parallel spins. With the two compared states relaxed and with the full k-points, this state lies 8.5 meV per Cu below parallel spins. The list leaves out further states, from −7.7 up.", "The electrons with a U may settle in several states, and this is the lowest that a search found in this cell."]}}